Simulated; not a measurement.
{"formula": "NaTlSnBr6", "space_group": "P-31c", "property": "Mössbauer parameters", "of": {"nucleus": "119Sn"}, "method": {"name": "r²SCAN+rVV10", "program": "dft", "known_error": "In our tests its isomer shifts missed 27 measured ones by 0.12 mm/s on average, and its splittings were typically a quarter off, and too large for tin(II)."}, "notes": ["The parameters are for atoms at rest. Velocities are for the γ ray of 23.87 keV. The splitting has the sign of eQVzz, for the excited level's tabulated quadrupole moment Q of −132 mb (Stone, IAEA, INDC(NDS)-0833, 2021).", "The isomer shift is against CaSnO₃ or SnO₂, from the density at the nucleus by a straight line that is fitted to the measured shifts of 27 sites. How well it ranks similar crystals hasn't been tested.", "Spin–orbit coupling is left out, which can move the gradients at and beside Tl and Sn. In our tests it moved some heavy elements' by next to nothing, and Bi's in Bi₂Se₃ by over half.", "The remaining notes are on the crystal's structure and ground state.", "Without spin–orbit coupling, the gap in r²SCAN+rVV10 of a halide of Tl or Pb is typically about 10% too narrow."], "values": {"sites": {"Sn": {"isomer_shift_mm_per_s": 1.08, "quadrupole_splitting_mm_per_s": 0.02, "Vzz_1e21_V_per_m2": -0.2, "asymmetry": 0, "Vzz_axis": "along c"}}}, "structure": {"cell": {"a": 7.278, "c": 13.369}, "sites": [["Na", "2c", "1/3", "2/3", 0.25], ["Tl", "2b", 0, 0, 0], ["Sn", "2d", "2/3", "1/3", 0.25], ["Br", "12i", 0.0313, 0.3837, 0.6349]], "relaxed_in": "r²SCAN+rVV10", "starting_structure": "a calculated one from the Alexandria database"}, "ground_state": {"method": "r²SCAN+rVV10", "program": "dft", "energy_above_hull_meV_per_atom": 50, "magnetic_order": "none"}, "notes_on_the_results": {"notes": ["By Löwdin's projections, Sn's valence shell holds 1.18 s and 1.88 p electrons, of which the p orbital along the axis of Vzz holds 0.62 electrons, and the two across it 0.63 each on average. These counts move charge from anions to cations, so they compare only between sites with like neighbours, and to about 0.03 electron. In our tests an imbalance of under 0.2 electron followed the gradient poorly. In a few test crystals an s electron was worth about +3.6 mm/s of shift, and a p electron −0.4."]}, "run_times": {"this_property": ["r²SCAN+rVV10 single point with electric field gradients (18 atoms, 75 k-points): 9 s on 16 vCPUs (Intel Xeon).", "r²SCAN+rVV10 single point (18 atoms, 75 k-points): 16 s on 16 vCPUs (Intel Xeon).", "Together these used 6.7 vCPU-minutes."]}}